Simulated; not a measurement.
{"material": "amorphous Si₅₉B₄₁ oxynitride with 52% N", "nominal_atomic_percent": {"B": 16.91, "N": 30.55, "O": 28.2, "Si": 24.33}, "how_its_cells_were_made": "The learned potential PET-MAD-S 1.6 cooled 6 melts of about 103 atoms (starting temperature 3800 to 4300 K) at 110 to 120 K/ps, with its pressure corrected to DFT's, to 45% of their starting temperature, and then to 300 K in a few ps. VASP, in r²SCAN+rVV10 without spin, then relaxed each glass's atoms and volume at 0 K. Springs kept the hot anions from pairing. So fast a quench leaves more disorder than a real glass has, and the composition may really crystallise or unmix.", "caution": "Some of these results are doubtful; see the notes after them.", "cell": "Number 2 of 6. One cell's values scatter about the glass's.", "atoms_in_the_cell": {"B": 18, "N": 32, "O": 29, "Si": 25}, "structure": {"method": "A learned potential's quench, last relaxed in r²SCAN+rVV10 by our DFT code.", "cubic_cell_side_angstrom": 10.76, "positions_angstrom": {"B": [[9.41, 4.46, 9.45], [9.72, 6.22, 7.79], [2.5, 4.55, 7.74], [8.55, 3.84, 5.25], [0.75, 7.84, 8.97], [3.63, 10.03, 0.43], [2.23, 9.54, 4.29], [7.0, 9.05, 5.49], [7.29, 4.27, 3.89], [5.49, 2.96, 10.68], [0.14, 9.21, 7.25], [9.89, 2.09, 10.28], [5.16, 6.66, 4.0], [9.77, 6.64, 10.1], [0.28, 0.28, 4.47], [2.53, 1.07, 5.11], [8.49, 0.17, 4.23], [4.13, 6.2, 8.2]], "N": [[5.58, 2.32, 1.28], [1.15, 1.32, 4.95], [0.81, 9.78, 4.11], [7.56, 7.78, 5.91], [9.97, 5.23, 10.53], [10.0, 9.04, 6.36], [5.46, 5.98, 5.09], [9.27, 3.05, 9.35], [3.05, 5.68, 7.47], [9.79, 7.54, 3.9], [4.07, 6.6, 9.61], [7.14, 3.44, 5.1], [10.32, 7.05, 8.79], [6.23, 2.12, 9.8], [4.85, 7.4, 2.96], [8.65, 4.8, 4.13], [5.13, 2.57, 7.18], [3.93, 9.21, 1.52], [1.29, 8.49, 1.92], [4.79, 10.68, 10.52], [3.18, 10.57, 4.74], [2.53, 0.86, 8.15], [10.59, 1.54, 7.47], [9.7, 0.76, 4.73], [10.01, 9.8, 1.61], [9.54, 3.28, 6.12], [0.52, 1.75, 10.05], [2.27, 10.09, 10.58], [5.58, 6.47, 7.83], [1.06, 9.1, 8.28], [2.2, 3.24, 7.95], [1.99, 4.91, 0.12]], "O": [[8.18, 6.29, 2.09], [9.76, 6.36, 6.43], [1.24, 0.67, 1.76], [6.83, 8.45, 1.47], [3.04, 6.73, 1.38], [2.74, 8.3, 3.99], [7.72, 1.89, 7.49], [8.15, 0.49, 2.94], [0.48, 3.24, 1.47], [8.98, 5.14, 8.29], [5.61, 9.17, 5.63], [3.91, 4.21, 2.08], [6.69, 6.35, 10.59], [9.3, 1.57, 0.63], [8.98, 7.54, 10.74], [4.59, 3.94, 10.35], [5.76, 0.9, 5.27], [10.75, 5.62, 2.28], [6.14, 8.58, 9.4], [2.8, 2.37, 0.56], [5.6, 10.08, 3.25], [6.52, 4.33, 2.78], [6.0, 0.1, 8.11], [3.24, 2.04, 5.74], [7.37, 0.04, 0.6], [4.84, 2.87, 4.07], [1.55, 7.46, 10.0], [7.8, 9.97, 4.92], [3.81, 9.32, 8.44]], "Si": [[10.5, 1.88, 5.76], [0.42, 4.78, 0.94], [1.0, 9.93, 1.08], [9.32, 7.72, 5.62], [5.72, 7.01, 9.48], [8.76, 0.23, 1.46], [1.28, 1.97, 0.82], [3.3, 3.91, 0.61], [5.21, 9.86, 9.08], [4.94, 10.39, 4.71], [9.39, 6.0, 3.13], [2.96, 8.02, 2.36], [5.44, 8.8, 2.25], [7.65, 7.17, 0.88], [1.17, 1.89, 8.46], [6.06, 0.95, 0.33], [2.42, 10.06, 8.86], [10.72, 8.75, 2.97], [2.68, 6.48, 10.61], [3.44, 2.14, 7.33], [5.21, 3.37, 2.59], [6.19, 6.78, 6.3], [5.7, 2.52, 5.43], [9.18, 2.55, 7.69], [6.26, 1.72, 8.17]]}}, "density": {"method": "The volume that VASP's r²SCAN+rVV10 gave after the learned potential's quench.", "known_error": "It was 4% from the measured density (root mean square) in 45 oxide glasses and dense films.", "g_per_cm3": 2.41}, "thermal_conductivity": {"method": "Calculated by the harmonic theory of Allen and Feldman, in r²SCAN+rVV10 without spin, by our plane-wave PAW DFT code. That relaxed the cell's atoms again at its volume, to 0.003 eV/Å, and found its force constants by perturbation theory, at 500 eV and Γ. They were interpolated to 4×4×4 wavevectors, with the long-ranged forces of the Born charges. A mode's diffusivity sums its couplings to the others by the heat flux, and we gave that sum's delta function a Gaussian's standard deviation of 1.9 meV, which is four spacings of the lower half of the modes. The modes have Bose–Einstein statistics, and the structure is frozen at every temperature. Anharmonicity, the long free paths of sound waves, any electrons' heat and a film's interfaces are left out.", "known_error": "It usually reads low, and it failed its check on films. For about 55 bulk oxide glasses at room temperature, it gave a median 0.8 of the measured value, and 0.65 to 1.1 for eight in ten. About a quarter of those were measured as diffusivities, which we multiplied by our own heat capacities. For 19 oxide and nitride films the median was 0.8 too, but that range was 0.5 to 1.6, and it predicted the changes between one laboratory's films no better than assuming none. In–Zn and In–Ga–Zn oxides read 0.45 to 0.75, and no oxide of Hf or Zr could be checked. Other temperatures are nearly unchecked, and the cold values can be much lower still, as Si₃N₄'s was at 100 K.", "at_300_k_w_per_m_k": 0.929, "along_x_y_and_z_at_300_k_w_per_m_k": [1.07, 0.763, 0.956], "by_temperature_w_per_m_k": {"100 K": 0.381, "150 K": 0.576, "200 K": 0.726, "250 K": 0.84, "300 K": 0.929, "400 K": 1.05, "500 K": 1.13, "600 K": 1.19}}, "dielectric_response": {"method": "Perturbation theory in r²SCAN+rVV10 by our DFT code, on a shifted 2×2×2 mesh, with the ions' part from the harmonic modes at Γ. One soft mode can dominate that part in a cell.", "known_error": "These weren't themselves checked against measurements. In 356 oxide cells both constants were a median 2% above those of a method in VASP, whose static constant erred by about 25% against measured oxides. That one was 1.6 to 1.8 times too high for five of nine films with much La or Zr, and only 0.4 to 0.6 of the four highest measured constants, those of Nb₂O₅, SrTa₂O₆, LaLuO₃ and a bismuth borate.", "electronic_dielectric_constant": 2.98, "static_dielectric_constant": 5.45, "mean_born_charges_e": {"B": 1.98, "N": -2.05, "O": -1.79, "Si": 3.27}}, "notes_on_the_results": {"caution": ["In this cell, as last relaxed in r²SCAN+rVV10 by our DFT code, boron has only two neighbours within 2 Å at 3 of 18 sites. The learned potential's fast quench often leaves such atoms, which a real glass needn't have. In r²SCAN+rVV10, cells with them typically have a harmonic mode at 1,800 to 2,100 cm⁻¹, which cells without them lack."]}, "run_times": ["r²SCAN+rVV10 relaxation, perturbation theory with a field and Allen–Feldman sums in our DFT code (104 atoms): 357 s on 16 vCPUs (AMD EPYC)."]}